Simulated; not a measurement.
{"formula": "Pb2HoAl3O8", "space_group": "Pn-3m", "property": "lattice thermal conductivity", "of": {"temperature_K": 300}, "method": {"name": "harmonic phonons by finite displacements in r²SCAN", "program": "Our DFT code for the forces and phonopy 4.13 for the interpolation, with our own scripts for the force constants and sums", "known_error": "In our tests of r²SCAN, 11 of 136 crystals with a measured structure had an imaginary mode, and in 7 crystals whose lowest mode was at 20i to 73i cm⁻¹, VASP's lay within 9 cm⁻¹ of it."}, "notes": ["The vibrations are calculated without spin–orbit coupling, which can shift them with such heavy atoms.", "Our tests of these vibrations against measurement had no crystal with a partly filled 4f shell in the core.", "The remaining notes are on the crystal's structure and ground state.", "Ho is calculated as trivalent, with its 4f electrons held in the core, so their moment and levels are left out. Its PAW file is pslibrary's, regenerated with an added f projector that was set by agreement with VASP.", "The gap in r²SCAN is usually too narrow, but the 4f levels that are left out, above all Pr's and Tb's, can really lie inside a wide gap, and make the real one narrower still.", "With spin–orbit coupling a gap in r²SCAN is usually too narrow, so it needn't be nearer the real one than the gap without.", "The ground state's values with spin–orbit coupling are our DFT code's without it, plus the changes that VASP finds in r²SCAN, since our DFT code can't add it with our PAW files that hold 4f electrons in the core."], "caution": "Some of these results are doubtful; see the notes after them.", "values": {"conductivity_W_per_m_K": null}, "structure": {"origin_choice": 2, "cell": {"a": 9.429}, "sites": [["Pb", "8e", 0.3841, 0.3841, 0.3841], ["Ho", "4b", 0, 0, 0], ["Al", "12f", 0.5, 0.25, 0.75], ["O", "8e", 0.1375, 0.1375, 0.1375], ["O", "24k", 0.0908, 0.0908, 0.7654]], "relaxed_in": "r²SCAN", "starting_structure": "a measured one from the Crystallography Open Database"}, "ground_state": {"method": "r²SCAN", "program": "our DFT code", "energy_above_hull_meV_per_atom": 43, "magnetic_order_without_4f_moments": "none"}, "notes_on_the_results": {"notes": ["No conductivity was calculated, since the Boltzmann equation needs every phonon to be real.", "There are imaginary modes at 4 of the 4 wavevectors that were calculated. The lowest calculated mode is 65i cm⁻¹ at Γ. It has 94% of its kinetic energy on O. O moves furthest. So the crystal would distort at 0 K, unless zero-point motion prevents it. Heat can make such a structure stable, which harmonic phonons can't show.", "The remaining notes are on the crystal's structure and ground state.", "The ground state's band edges weren't searched for again with spin–orbit coupling, so its gap with that may be too wide."]}, "run_times": {"this_property": ["Our DFT code, r²SCAN single point (56 atoms, 16 k-points): 35 s on 4 vCPUs (AMD EPYC).", "Our DFT code, r²SCAN single point, 43 runs: from 20 s (56 atoms, 16 k-points) to 87 s (112 atoms, 8 k-points) on 16 vCPUs (AMD EPYC), summing to 36 min.", "Our DFT code, r²SCAN DFPT permittivity and Born charges with their ground state (56 atoms, 3×3×3 k-mesh): 2.4 min on 16 vCPUs (AMD EPYC).", "phonopy, phonon spectrum and thermal properties from given force constants (56 atoms): 7 s on 4 vCPUs (AMD EPYC).", "phonopy, phonon density of states from given force constants (56 atoms): 3 s on 4 vCPUs (AMD EPYC).", "Together these used 10 vCPU-hours."]}}